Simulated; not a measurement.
{"formula": "RbSc(SeO3)2", "space_group": "P6_3mc", "property": "quasiparticle band gap", "method": {"name": "G₀W₀ from r²SCAN, without phonons or spin–orbit coupling, but for the values that name the coupling", "program": "dft", "known_error": "In our tests on 11 crystals to which it gave over 7 eV, G₀W₀ from r²SCAN missed the measured band gap by 0.45 eV on average and by up to 0.9, and was too wide in all five oxides and too narrow in three of four fluorides."}, "notes": ["For the gap with spin–orbit coupling, each band edge is moved as the coupling moves it in r²SCAN.", "Excitons absorb light below this gap: by some tens of meV in a covalent semiconductor, by up to several tenths of an eV in an oxide, and by 1 to 4 eV where molecular ions or separate groups, such as NO₂⁻ or VO₄³⁻, hold them.", "The DFT code gives the quasiparticle levels, and our own scripts extrapolate them in plane waves and k-points and interpolate them onto a denser mesh of k-points.", "Coordinates of k are in the reciprocal axes of the conventional cell."], "caution": "Some of these results are doubtful; see the notes after them.", "structure": {"cell": {"a": 5.622, "c": 12.263}, "sites": [["Rb", "2b", "1/3", "2/3", 0], ["Sc", "2b", "1/3", "2/3", 0.3092], ["Se", "2a", 0, 0, 0.3441], ["Se", "2b", "1/3", "2/3", 0.6527], ["O", "6c", 0.1559, 0.8441, 0.4084], ["O", "6c", 0.4904, 0.5096, 0.7119]], "relaxed_in": "r²SCAN", "starting_structure": "a measured one from the Crystallography Open Database"}, "values": {"band_gap_eV": 7.34, "gap_type": "indirect, but nearly direct", "valence_top_at": "near k = (0.14, 0, 0)", "conduction_bottom_at": "M", "least_direct_gap_eV": 7.38, "least_direct_gap_at": "Γ", "numerical_error_eV": 0.08, "quasiparticle_weight_at_valence_top": 0.78, "quasiparticle_weight_at_conduction_bottom": 0.79, "gap_between_the_same_states_in_r²SCAN_eV": 4.77, "gap_between_the_same_states_with_bare_exchange_eV": 15.5, "band_gap_with_spin_orbit_eV": 7.34, "valence_top_with_spin_orbit_at": "near k = (0.08, 0.08, 0)", "least_direct_gap_with_spin_orbit_eV": 7.37}, "measured": ["Measured: optical gap 4.9 eV (298 K, UV-vis diffuse reflectance)."], "ground_state": {"method": "r²SCAN", "program": "dft", "energy_above_hull_meV_per_atom": 0, "band_gap_eV": 4.72, "magnetic_order": "none"}, "notes_on_the_results": {"notes": ["Other k-points, in another valley or along a flat band, lie so near an edge in energy that whether the gap is direct is too close to tell. Taken at face value, the conduction band is 0.02 eV higher at Γ than at M.", "In r²SCAN the conduction-band bottom is at Γ, where G₀W₀'s band is too near its own bottom to tell which is lower.", "On 18 k-points, with the screening and the empty bands cut off at 100 eV, G₀W₀'s gap is an unconverged 7.12 eV. Extrapolating the mesh, from 9 and 18 points, changes that by −0.01 eV. Extrapolating the basis, by runs with harder PAW files and cutoffs of up to 260 eV on a coarser mesh, and by a remainder that is fitted to higher cutoffs in small cells, changes it by +0.23 eV. An edge lies between the mesh's points, where the correction is interpolated. The numerical error is about ±0.08 eV, mostly from the basis.", "Spin–orbit coupling changes r²SCAN's gap by under 0.02 eV."]}, "run_times": {"this_property": ["G₀W₀@r²SCAN quasiparticle energies with their ground state, 3 runs (20 atoms): from 24 s (4 k-points, 850 bands, 100 eV screening cutoff) to 65 s (9 k-points, 850 bands, 100 eV screening cutoff) on 4 vCPUs (Intel Xeon), summing to 2.3 min.", "G₀W₀@r²SCAN quasiparticle energies with their ground state, 3 runs (20 atoms): from 48 s (18 k-points, 850 bands, 100 eV screening cutoff) to 1.7 min (4 k-points, 3,283 bands, 260 eV screening cutoff) on 16 vCPUs, summing to 3.5 min.", "r²SCAN single point with band energies, 2 runs (20 atoms, 32 k-points): 11 s (bands at 1 k-point) and 17 s (bands at 4 k-points) on 4 vCPUs (Intel Xeon).", "r²SCAN+SOC single point with band energies (20 atoms, 32 k-points, with a search for the band edges over many further k-points): 53 s on 16 vCPUs (Intel Xeon).", "Together these used 80 vCPU-minutes."]}}